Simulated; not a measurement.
{"formula": "BaMnFeF7", "space_group": "C2/c", "property": "electronic permittivity and Born charges", "method": {"name": "HSE06 perturbation theory, with the ions held, on the structure from r²SCAN+U (U = 1.7 eV on Mn and 2.5 eV on Fe), in its magnetic order", "program": "dft", "known_error": "In our tests of HSE06 on 15 magnetic insulators, beside four in which it gave no value or didn't finish, the electronic permittivity was typically 6% from the measured one, and no crystal's mean error was much over 10%, except in two compounds of Eu, whose values were 20 and 51% too high."}, "notes": ["The indices and the reflectance, at normal incidence, hold well below the gap and above the vibrations, and the polarisability is by Clausius and Mossotti's relation. A single permittivity is a mean over directions, and the single index and the reflectance follow from the mean electronic permittivity. The principal indices are listed lowest first, and the birefringence is their spread.", "Tensors have x along a and y in the plane of a and b, and a Born tensor is that of the atom at its site's listed position, with a row for each direction of the field. An element's sites are numbered in the structure's order.", "The structure's stability wasn't tested in HSE06.", "The remaining notes are on the crystal's structure and ground state.", "In our tests on five chlorides and bromides, the gap in r²SCAN with a U was up to 1.5 eV too narrow. We have tested no fluoride, whose gap may be several eV too narrow.", "r²SCAN+U can choose the wrong magnetic order, or give one to a crystal that really has none."], "values": {"electronic_permittivity": 2.5, "refractive_index": 1.58, "principal_refractive_indices": [1.569, 1.583, 1.594], "birefringence": 0.025, "reflectance_below_the_gap": 0.051, "electronic_polarisability_Å3_per_formula_unit": 10.8, "electronic_permittivity_tensor": [[2.46, 0, -0.01], [0, 2.54, 0], [-0.01, 0, 2.51]], "born_charges_e": [{"site": "Ba", "mean": 2.69, "tensor": [[2.83, -0.04, -0.01], [-0.06, 2.62, -0.03], [0.02, 0.05, 2.63]]}, {"site": "Mn1", "mean": 2.41, "tensor": [[2.3, 0, -0.02], [0.14, 2.48, 0.09], [-0.09, 0.2, 2.44]]}, {"site": "Mn2", "mean": 2.45, "tensor": [[2.09, 0, 0.01], [0, 2.61, 0], [0.09, 0, 2.65]]}, {"site": "Fe", "mean": 3.33, "tensor": [[3.25, -0.04, 0.04], [-0.08, 3.32, -0.03], [0.05, 0.01, 3.41]]}, {"site": "F1", "mean": -1.2, "tensor": [[-1.57, 0.18, -0.16], [0.17, -1.07, 0.23], [-0.19, 0.26, -0.96]]}, {"site": "F2", "mean": -1.21, "tensor": [[-1.06, -0.26, 0.03], [-0.25, -1.07, 0.04], [-0.01, 0.03, -1.5]]}, {"site": "F3", "mean": -1.19, "tensor": [[-0.94, -0.35, 0.13], [-0.36, -1.21, 0.32], [0.11, 0.25, -1.41]]}, {"site": "F4", "mean": -1.17, "tensor": [[-0.94, -0.14, -0.06], [-0.13, -1.41, -0.41], [-0.06, -0.42, -1.18]]}, {"site": "F5", "mean": -1.23, "tensor": [[-1.16, -0.06, 0.09], [-0.11, -1.37, 0.35], [0.12, 0.3, -1.18]]}, {"site": "F6", "mean": -1.25, "tensor": [[-1.11, 0.19, 0.14], [0.17, -1.15, -0.12], [0.13, -0.1, -1.48]]}, {"site": "F7", "mean": -1.2, "tensor": [[-1.5, 0.21, -0.2], [0.16, -1.22, -0.02], [-0.16, -0.01, -0.89]]}]}, "structure": {"cell": {"a": 13.796, "b": 5.317, "c": 14.74, "beta": 90.86}, "sites": [["Ba", "8f", 0.1905, 0.4537, 0.121], ["Mn", "4a", 0, 0, 0], ["Mn", "4e", 0, 0.9577, 0.25], ["Fe", "8f", 0.1184, 0.5001, 0.3742], ["F", "8f", 0.008, 0.3785, 0.6607], ["F", "8f", 0.0539, 0.0952, 0.1279], ["F", "8f", 0.0803, 0.3288, 0.4837], ["F", "8f", 0.1201, 0.2123, 0.2957], ["F", "8f", 0.1286, 0.1956, 0.9533], ["F", "8f", 0.1682, 0.2887, 0.7767], ["F", "8f", 0.25, 0.0612, 0.5869]], "relaxed_in": "r²SCAN+U (U = 1.7 eV on Mn and 2.5 eV on Fe)", "starting_structure": "a measured one from the Crystallography Open Database"}, "ground_state": {"method": "r²SCAN+U", "program": "dft", "energy_above_hull_meV_per_atom": 0, "magnetic_order": "ferrimagnetic"}, "run_times": {"this_property": ["HSE06 single point (40 atoms, 12 k-points, spin-polarised): 2.4 min on 16 vCPUs (Intel Xeon).", "HSE06 DFPT permittivity and Born charges with their ground state (40 atoms, 12 k-points, further k-points of its own for the field's response, spin-polarised): 8.5 min on 32 vCPUs (AMD EPYC).", "Together these used 5.2 vCPU-hours."]}}